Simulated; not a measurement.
{"title": "Co-reactant's ligand exchange, on α-cristobalite SiO₂(101) with 4.9 single silanols per nm²: first HfCl₄ binds at O–H and loses Cl as HCl; and in this step glycol replaces the grafted group's Cl with OCH₂CH₂OH, releasing HCl", "sort": "co-reactant's ligand exchange", "process": "Steps of this sort occur in a co-reactant's half-cycle of atomic layer deposition. These molecules and this surface are one of many combinations that were calculated for comparison, and need not be a working process.", "equation": "O–HfCl₃* + glycol → O–HfCl₂(OCH₂CH₂OH)* + HCl", "notation": "A star marks what is bound to the surface. The atoms before a grafted atom count the surface's hydrogens that its ligands have taken, and it may be bonded to more.", "surface": "α-cristobalite SiO₂(101) with 4.9 single silanols per nm², carrying the product of O–H* + HfCl₄ → O–HfCl₃* + HCl. Its Hf atom is bonded to one O and one OH of the face's own", "molecules": ["HfCl₄, hafnium tetrachloride", "glycol, ethylene glycol", "HCl, hydrogen chloride"], "series": [{"series": "on α-cristobalite SiO₂(101) with 4.9 single silanols per nm²: first MCl₄ binds at O–H and loses Cl as HCl; and in this step glycol replaces the grafted group's Cl with OCH₂CH₂OH, releasing HCl", "what_changes": "the central atom M", "here": "Hf"}, {"series": "on α-cristobalite SiO₂(101) with 4.9 single silanols per nm²: first HfL₄ binds at O–H and loses L as HL; and in this step glycol replaces the grafted group's L with OCH₂CH₂OH, releasing HL", "what_changes": "the ligand L", "here": "Cl"}, {"series": "on α-cristobalite SiO₂(101) with 4.9 single silanols per nm²: first HfCl₄ binds at O–H and loses Cl as HCl; and in this step HY replaces the grafted group's Cl with Y, releasing HCl", "what_changes": "the molecule HY", "here": "glycol"}], "method": {"slab": "The slab was cut from the bulk crystal, with two sheets of tetrahedra. Its lowest layers are held at the bulk's places, and their cut bonds are capped with H. Its top was annealed with the learned potential PET-MAD-S 1.6, and r²SCAN+rVV10 then chose among several forms. The cell has r²SCAN+rVV10's own lattice constants. For this record DFT relaxed all but the 40 held atoms of the slab's 115 (HfSi₃₂H₁₅O₆₄Cl₃), in a periodic cell of 12.86 by 12.86 Å at 99° (1.63 nm²) that is 25 Å high.", "dft": "Plane-wave PAW DFT in our DFT code, with a cutoff of 540 eV (around which the plane waves fade out), the Γ point alone, Gaussian smearing of 0.01 eV and a dipole correction. Each gas is one molecule in a box, at the same cutoff. Structures were converged on r²SCAN+rVV10's own forces, to 0.03 eV/Å unless a doubt says otherwise, by our optimiser, in which a learned potential only chooses the next point. Each energy is then a single point with a search for lower electronic states, magnetic ones included. The values in HSE06-D3(BJ), rev-vdW-DF2, RPBE and ωB97M-V are such single points on r²SCAN+rVV10's structures, and not those methods' own minima or saddles. RPBE has no dispersion term, so can put a state that dispersion binds, as it does a large adsorbed molecule, far too high.", "search": "Paths were searched with the potential PET-MAD (PET-MAD-S 1.6, learned from r²SCAN without spin), with D3(BJ) added. From 8 choices of reacting atoms it relaxed 224 poses with the bonds half made, tried to climb from 32 of them to saddles, and drove the bonds from 20 other starts, and found 20 paths, repeats included. The choices were of these sorts: at the grafted Hf, with the molecule's hydrogen going straight to the Cl; at the grafted Hf, with the molecule's proton passed on by an OH bonded to one Si; at the grafted Hf, with the molecule's proton passed on by an OH bonded to one Hf and one Si. A second learned potential made 192 further searches for saddles and relaxed 200 poses of the adsorbed gas. 4 of the lowest paths were then tried in DFT. The record gives one that runs downhill from the gas if there is one, and otherwise the lowest, preferring those without side reactions. Each saddle has a negative curvature in DFT, and was followed down on both sides. A lower path, or another reaction altogether, may exist. Any barrier between the gas and the path's start wasn't searched for in DFT.", "zero_point_terms": "They are harmonic, from the vibrations of 17 atoms at and around the reacting bonds, with all the others held. Each is for r²SCAN+rVV10's own states, and needn't suit a method whose value is between others.", "warnings": "The optimiser's points go through the program's interface for dynamics, which can warn of a trajectory's energy whenever the search jumps to an unrelated structure. A real change of electronic state at a given structure shows against its single point, and is then listed as a doubt."}, "known_errors": ["This sort of step missed our check against measurements. Against 4 measured apparent activation energies, of silanes with silica's OH and of water with Al–CH₃, with zero-point terms added, r²SCAN+rVV10 was off by 0.27 eV on average (31% of their mean size), and too low in 2. On the same structures the error was 0.26 eV (30%) in HSE06-D3(BJ), 0.28 eV (33%) in rev-vdW-DF2, 0.48 eV (56%) in RPBE. Of 5 differences over 0.3 eV between those cases, r²SCAN+rVV10 had the right sign in 3, and was off by 0.45 eV (55%) on average. One reference was measured in supercritical CO₂, and one is our slope through two measured rates. No barrier of a metal precursor, or on a nitride, was checked. As a rough test of energies, one molecule's ligand exchanges in r²SCAN+rVV10 released this share of a whole cycle's measured heat, which includes the film's condensation: 72% for Al₂O₃.", "In 97 random steps of this kind, searched with one potential, a second search with twice the tries found a path more than 0.1 eV lower, or one with no barrier, in 16, where barriers averaged 0.9 eV. Three slower ones hadn't ended, and neither search can find a mechanism that wasn't among its routes.", "On our structures, mostly of non-metals, VASP's single points repeated 133 of r²SCAN+rVV10's barriers to 0.008 eV on average (1% of their mean size), and 159 reaction energies to 0.012 eV (1%). A finer k-mesh moved such values by under 0.01 eV on average (under 1%), and by 0.17 eV at most.", "Energies are electronic ones, extrapolated to no smearing, with no zero-point, thermal or entropy terms and no spin–orbit coupling. They hold for this slab and coverage, and the slab's size wasn't varied for this case."], "doubts": ["Some of these results are doubtful; see the notes after them."], "reacting_bonds": {"site_and_mechanism": "at the grafted Hf, with the molecule's hydrogen going straight to the Cl", "bonds_to_form": ["H120–Cl114", "Hf112–O116"], "bonds_to_break": ["O116–H120"], "bonds_free_to_break_or_stay": ["Hf112–Cl114"]}, "outcome": "One saddle was found on the path. The path's largest rise is from the path's start to the products apart.", "values": [{"quantity": "barrier", "definition": "The energy of the saddle less that of the path's start.", "eV": {"r²SCAN+rVV10": 0.81, "HSE06-D3(BJ)": 0.82, "rev-vdW-DF2": 0.72, "RPBE": 0.68, "ωB97M-V": 0.98}, "agreement": "The slab's 4 methods with dispersion span 0.26 eV, or 32% of r²SCAN+rVV10's value.", "zero_point_term_to_add_eV": {"r²SCAN+rVV10": -0.14}}, {"quantity": "saddle's energy from the gas", "definition": "The energy of the saddle less that of the reactants apart. It's negative where the saddle lies below the gas's level.", "eV": {"r²SCAN+rVV10": -0.79, "HSE06-D3(BJ)": -0.67, "rev-vdW-DF2": -0.73, "RPBE": 0.14, "ωB97M-V": -0.59}, "agreement": "The slab's 4 methods with dispersion agree on the sign, and span 0.20 eV, or 25% of r²SCAN+rVV10's value. RPBE, without dispersion, has the opposite sign to r²SCAN+rVV10.", "zero_point_term_to_add_eV": {"r²SCAN+rVV10": -0.07}}, {"quantity": "reverse barrier", "definition": "The energy of the saddle less that of the path's end.", "eV": {"r²SCAN+rVV10": 0.07, "HSE06-D3(BJ)": 0.11, "rev-vdW-DF2": 0.11, "RPBE": 0.21, "ωB97M-V": 0.12}, "agreement": "The slab's 4 methods with dispersion span 0.05 eV.", "zero_point_term_to_add_eV": {"r²SCAN+rVV10": -0.02}}, {"quantity": "largest rise", "definition": "Each method's own largest rise from one state to a later one, between the reactants and the products, among the states that it calculated. In r²SCAN+rVV10 it's from the path's start to the products apart.", "eV": {"r²SCAN+rVV10": 1.19, "HSE06-D3(BJ)": 1.17, "rev-vdW-DF2": 1.04, "RPBE": 0.68, "ωB97M-V": 1.24}, "agreement": "The slab's 4 methods with dispersion span 0.20 eV, or 17% of r²SCAN+rVV10's value.", "zero_point_term_to_add_eV": {"r²SCAN+rVV10": -0.18}}, {"quantity": "adsorption energy", "definition": "The energy of the path's start less that of the reactants apart. It's negative where the gas binds, before it reacts. Only places near the reacting sites were searched.", "eV": {"r²SCAN+rVV10": -1.6, "HSE06-D3(BJ)": -1.49, "rev-vdW-DF2": -1.44, "RPBE": -0.54, "ωB97M-V": -1.57}, "agreement": "The slab's 4 methods with dispersion agree on the sign, and span 0.16 eV, or 10% of r²SCAN+rVV10's value. RPBE, without dispersion, has the same sign as r²SCAN+rVV10.", "zero_point_term_to_add_eV": {"r²SCAN+rVV10": 0.07}}, {"quantity": "reaction energy", "definition": "The energy of the products apart less that of the reactants apart. It's negative where the step releases energy. The surface after was relaxed from this path's end, and may not be in its lowest form.", "eV": {"r²SCAN+rVV10": -0.41, "HSE06-D3(BJ)": -0.32, "rev-vdW-DF2": -0.41, "RPBE": 0.04, "ωB97M-V": -0.33}, "agreement": "The slab's 4 methods with dispersion agree on the sign, and span 0.09 eV, or 22% of r²SCAN+rVV10's value. RPBE, without dispersion, has the opposite sign to r²SCAN+rVV10.", "zero_point_term_to_add_eV": {"r²SCAN+rVV10": -0.1}}, {"quantity": "reaction energy to the lowest product found", "definition": "The same equation's energy, to the lowest product of a separate search over sites and conformers, which a learned potential proposed and DFT relaxed. No path to that product was calculated. This case's series take this value. Its route or site, before it relaxed: at the grafted Hf, with the molecule's hydrogen going straight to the Cl. In it Hf112 is bonded to O98, O116, O119, O104, Cl113 and Cl114; O116 is bonded to C117 and Hf112.", "eV": {"r²SCAN+rVV10": -0.69, "HSE06-D3(BJ)": -0.56, "rev-vdW-DF2": -0.63, "RPBE": -0.19, "ωB97M-V": -0.7}, "agreement": "The slab's 4 methods with dispersion agree on the sign, and span 0.14 eV, or 20% of r²SCAN+rVV10's value. RPBE, without dispersion, has the same sign as r²SCAN+rVV10."}, {"quantity": "reaction energy before anything leaves", "definition": "The energy of the path's end less that of the reactants apart.", "eV": {"r²SCAN+rVV10": -0.87, "HSE06-D3(BJ)": -0.78, "rev-vdW-DF2": -0.84, "RPBE": -0.07, "ωB97M-V": -0.71}, "agreement": "The slab's 4 methods with dispersion agree on the sign, and span 0.16 eV, or 18% of r²SCAN+rVV10's value. RPBE, without dispersion, has the same sign as r²SCAN+rVV10.", "zero_point_term_to_add_eV": {"r²SCAN+rVV10": -0.05}}, {"quantity": "desorption energy of what leaves", "definition": "The energy of the products apart less that of the path's end. It includes the surface's relaxation afterwards, and no barrier to it was searched for.", "eV": {"r²SCAN+rVV10": 0.46, "HSE06-D3(BJ)": 0.46, "rev-vdW-DF2": 0.43, "RPBE": 0.12, "ωB97M-V": 0.37}, "agreement": "The slab's 4 methods with dispersion agree on the sign, and span 0.09 eV, or 20% of r²SCAN+rVV10's value. RPBE, without dispersion, has the same sign as r²SCAN+rVV10.", "zero_point_term_to_add_eV": {"r²SCAN+rVV10": -0.05}}], "rate_constants": {"about": "log₁₀ of rates in s⁻¹ over one saddle at one site, by harmonic transition-state theory. Each takes its method's energies, and r²SCAN+rVV10's quantum vibrations of the atoms that the zero-point terms cover, with those under 50 cm⁻¹ raised to that. The spread is that of the methods with dispersion. It isn't the whole error, since tunnelling, other paths, anharmonic motion and the other atoms' entropy are left out. None is given where a barrier is too low for the theory, or from a molecule that the method binds by under 3kT. They haven't been checked against measurements, and aren't rates of growth or etching.", "tables": [{"of": "From the gas over the saddle. It's for a free site and an ideal gas at 1 Torr, and holds while adsorbed molecules mostly desorb again. None is given where they would mostly fill the site. The products lie above this saddle, so the whole step can be far slower.", "rates": [{"celsius": 300, "log10_per_second": {"r²SCAN+rVV10": null, "HSE06-D3(BJ)": null, "rev-vdW-DF2": null, "RPBE": -1.6, "ωB97M-V": 4.8}}, {"celsius": 400, "log10_per_second": {"r²SCAN+rVV10": null, "HSE06-D3(BJ)": 4.5, "rev-vdW-DF2": null, "RPBE": -1.5, "ωB97M-V": 3.9}}]}, {"of": "From the path's start over the saddle. The molecule can desorb instead, so this doesn't rank gases by how readily they react. The products lie above this saddle, so the whole step can be far slower.", "rates": [{"celsius": 100, "log10_per_second": {"r²SCAN+rVV10": 3.3, "HSE06-D3(BJ)": 3.2, "rev-vdW-DF2": 4.6, "RPBE": 5.1, "ωB97M-V": 1.0}, "spread_in_decades": 3.6}, {"celsius": 200, "log10_per_second": {"r²SCAN+rVV10": 5.2, "HSE06-D3(BJ)": 5.1, "rev-vdW-DF2": 6.2, "RPBE": 6.6, "ωB97M-V": 3.4}, "spread_in_decades": 2.8}, {"celsius": 300, "log10_per_second": {"r²SCAN+rVV10": 6.5, "HSE06-D3(BJ)": 6.4, "rev-vdW-DF2": 7.3, "RPBE": 7.6, "ωB97M-V": 4.9}, "spread_in_decades": 2.4}, {"celsius": 400, "log10_per_second": {"r²SCAN+rVV10": 7.3, "HSE06-D3(BJ)": 7.3, "rev-vdW-DF2": 8.0, "RPBE": 8.3, "ωB97M-V": 6.0}, "spread_in_decades": 2.0}]}, {"of": "Backwards from the path's end over the saddle. The molecule can desorb instead, so this doesn't rank gases by how readily they react.", "rates": [{"celsius": 100, "log10_per_second": {"r²SCAN+rVV10": 11.3, "HSE06-D3(BJ)": 10.8, "rev-vdW-DF2": 10.8, "RPBE": null, "ωB97M-V": 10.7}, "spread_in_decades": 0.6}, {"celsius": 200, "log10_per_second": {"r²SCAN+rVV10": 11.4, "HSE06-D3(BJ)": 11.1, "rev-vdW-DF2": 11.0, "RPBE": null, "ωB97M-V": 11.0}, "spread_in_decades": 0.4}, {"celsius": 300, "log10_per_second": {"r²SCAN+rVV10": 11.5, "HSE06-D3(BJ)": 11.2, "rev-vdW-DF2": 11.2, "RPBE": null, "ωB97M-V": 11.2}, "spread_in_decades": 0.3}, {"celsius": 400, "log10_per_second": {"r²SCAN+rVV10": 11.6, "HSE06-D3(BJ)": 11.4, "rev-vdW-DF2": 11.3, "RPBE": null, "ωB97M-V": 11.3}, "spread_in_decades": 0.3}]}]}, "states": {"about": "All of these are r²SCAN+rVV10's, unless a key names another method. An atom's number is its place in the cell, and a bonded neighbour is any atom within about 1.3 times the sum of the covalent radii, which at a saddle can be a mere contact. Energies count from the surface before the step, with any arriving gas far away. An imaginary wavenumber is from DFT's curvature along a direction that the optimiser's model gave, so its size is a lower limit. Stiff vibrations are the harmonic ones above 1300 cm⁻¹, of the atoms around the reacting bonds alone. A slab's gap and edges are those of the whole thin slab at its k-points, surface states and underside included, so they aren't the material's own. Where a molecule has no bound empty level, its LUMO is a state of its box. The dipole is the whole cell's, and is positive where its positive end is on top.", "in_order": [{"state": "the surface before the step", "is": "a minimum", "lengths_Å": {"Hf112–Cl114": 2.36}, "stiff_vibrations_per_cm": [3567], "bonded_neighbours_Å": {"Hf112": "O98 1.92, O104 2.35, Cl113 2.33, Cl114 2.36, Cl115 2.38", "Cl114": "Hf112 2.36"}, "bader_charges_e": {"Hf112": 2.55, "Cl114": -0.65}, "gap_eV": {"r²SCAN+rVV10": 5.37, "HSE06-D3(BJ)": 6.35}, "band_edges_from_the_vacuum_eV": {"r²SCAN+rVV10": {"highest_filled": -8.23, "lowest_empty": -2.86}, "HSE06-D3(BJ)": {"highest_filled": -8.85, "lowest_empty": -2.5}}, "dipole_e_Å": -0.46}, {"state": "the arriving gas", "is": "a molecule of C₂H₆O₂", "lengths_Å": {"O116–H120": 0.96}, "bonded_neighbours_Å": {"O116": "H120 0.96, C117 1.42", "H120": "O116 0.96"}, "bader_charges_e": {"O116": -1.12, "H120": 0.57}, "homo_lumo_gap_eV": {"r²SCAN+rVV10": 6.21, "HSE06-D3(BJ)": 6.84}}, {"state": "the path's start", "is": "a minimum", "energy_eV": -1.6, "lengths_Å": {"H120–Cl114": 2.46, "Hf112–O116": 2.3, "O116–H120": 0.97, "Hf112–Cl114": 2.46}, "bonded_neighbours_Å": {"Hf112": "O98 1.93, O104 2.29, O116 2.30, Cl113 2.35, Cl115 2.43, Cl114 2.46", "Cl114": "Hf112 2.46", "O116": "H120 0.97, C117 1.45, Hf112 2.30", "H120": "O116 0.97"}, "bader_charges_e": {"Hf112": 2.61, "Cl114": -0.68, "O116": -1.18, "H120": 0.61, "sum over the atoms from the gas": 0.08}, "gap_eV": {"r²SCAN+rVV10": 5.17, "HSE06-D3(BJ)": 6.16}, "dipole_e_Å": 0.26}, {"state": "the saddle", "is": "a saddle", "energy_eV": -0.79, "lengths_Å": {"H120–Cl114": 1.57, "Hf112–O116": 2.04, "O116–H120": 1.18, "Hf112–Cl114": 3.56}, "angles_deg": {"O116–H120–Cl114": 164, "Hf112–Cl114–H120": 42, "H120–O116–Hf112": 105, "Cl114–Hf112–O116": 49}, "imaginary_wavenumber_per_cm": 100, "bonded_neighbours_Å": {"Hf112": "O98 1.92, O116 2.04, O104 2.26, Cl113 2.34, Cl115 2.37", "Cl114": "H120 1.57", "O116": "H120 1.18, C117 1.44, Hf112 2.04", "H120": "O116 1.18, Cl114 1.57"}, "bader_charges_e": {"Hf112": 2.62, "Cl114": -0.65, "O116": -1.21, "H120": 0.55}, "gap_eV": {"r²SCAN+rVV10": 5.01, "HSE06-D3(BJ)": 6.02}, "dipole_e_Å": 0.1}, {"state": "the path's end", "is": "a minimum", "energy_eV": -0.87, "lengths_Å": {"H120–Cl114": 1.36, "Hf112–O116": 1.97, "O116–H120": 1.52, "Hf112–Cl114": 4.2}, "bonded_neighbours_Å": {"Hf112": "O98 1.93, O116 1.97, O104 2.27, Cl113 2.36, Cl115 2.39", "Cl114": "H120 1.36", "O116": "C117 1.43, Hf112 1.97", "H120": "Cl114 1.36"}, "bader_charges_e": {"Hf112": 2.61, "Cl114": -0.49, "O116": -1.2, "H120": 0.44}, "gap_eV": {"r²SCAN+rVV10": 5.64, "HSE06-D3(BJ)": 6.66}, "dipole_e_Å": -0.03}, {"state": "the surface after the step", "is": "a minimum", "lengths_Å": {"Hf112–O116": 1.96}, "bonded_neighbours_Å": {"Hf112": "O98 1.92, O116 1.96, O104 2.29, Cl113 2.35, Cl115 2.41", "O116": "C117 1.42, Hf112 1.96"}, "bader_charges_e": {"Hf112": 2.59, "O116": -1.19}, "gap_eV": {"r²SCAN+rVV10": 5.61, "HSE06-D3(BJ)": 6.67}, "band_edges_from_the_vacuum_eV": {"r²SCAN+rVV10": {"highest_filled": -7.48, "lowest_empty": -1.87}, "HSE06-D3(BJ)": {"highest_filled": -8.17, "lowest_empty": -1.49}}, "dipole_e_Å": -0.14}, {"state": "the leaving gas", "is": "a molecule of HCl", "lengths_Å": {"H120–Cl114": 1.28}, "stiff_vibrations_per_cm": [2972], "bonded_neighbours_Å": {"Cl114": "H120 1.28", "H120": "Cl114 1.28"}, "bader_charges_e": {"Cl114": -0.29, "H120": 0.29}, "homo_lumo_gap_eV": {"r²SCAN+rVV10": 7.77, "HSE06-D3(BJ)": 8.29}}]}, "structures": {"about": "Positions in Å of the reacting groups and the atoms that hold them, with the vacuum along +z. The slab is periodic in its plane, so two bonded atoms may be printed a cell apart. The minima and saddles are r²SCAN+rVV10's.", "the path's start": "O98 1.68 11.29 13.82; O104 4.69 11.48 14.13; Hf112 2.79 11.42 15.40; Cl113 1.11 11.56 17.04; Cl114 2.99 8.98 15.66; Cl115 3.37 13.77 15.67; O116 4.48 11.13 16.94; C117 5.81 11.67 17.11; C118 6.86 10.68 16.68; O119 6.68 10.41 15.29; H120 4.45 10.20 17.22; H121 5.95 11.93 18.16; H122 5.84 12.57 16.50; H123 6.77 9.75 17.26; H124 7.85 11.11 16.87; H125 7.22 9.65 15.00", "the saddle": "O98 1.74 11.23 13.81; O104 4.72 11.56 14.18; Hf112 2.79 11.64 15.36; Cl113 1.01 11.70 16.88; Cl114 2.58 8.10 15.63; Cl115 3.44 13.90 15.73; O116 3.88 10.33 16.48; C117 5.09 10.32 17.27; C118 6.17 9.54 16.57; O119 6.53 10.23 15.37; H120 3.40 9.27 16.26; H121 4.86 9.87 18.24; H122 5.39 11.36 17.42; H123 5.81 8.53 16.33; H124 7.03 9.46 17.23; H125 7.06 9.61 14.84", "the path's end": "O98 1.73 11.18 13.84; O104 4.73 11.59 14.19; Hf112 2.80 11.72 15.36; Cl113 1.02 11.91 16.89; Cl114 2.71 7.56 15.93; Cl115 3.54 13.96 15.72; O116 3.69 10.24 16.30; C117 4.81 10.21 17.19; C118 5.97 9.46 16.58; O119 6.45 10.19 15.44; H120 3.12 8.84 16.15; H121 4.51 9.71 18.12; H122 5.11 11.23 17.43; H123 5.67 8.46 16.29; H124 6.77 9.39 17.32; H125 7.02 9.59 14.93"}, "notes_on_the_results": {"doubts": ["Another proposed path, which might be lower, came to nothing in DFT. The path has a hump, at which no saddle was found."]}, "run_times": ["search for the lowest product with the learned potential PET-MAD and D3(BJ), 2 runs (117 to 125 atoms): 696 to 749 s each on 16 vCPUs (AMD EPYC).", "first guesses at the step's saddles with the learned potential PET-MAD and D3(BJ), 2 runs (117 to 125 atoms): 348 to 359 s each on 16 vCPUs (AMD EPYC, Intel Xeon).", "relaxations with a learned potential, and not DFT, 3 runs (115 to 125 atoms): 51 to 56 s each on one shared H100.", "checks of the proposed structures with the learned potential PET-MAD and D3(BJ), 3 runs (117 to 125 atoms): 31 to 419 s each on 8 vCPUs (AMD EPYC, Intel Xeon).", "r²SCAN+rVV10 relaxation in our DFT code, with the learned potential PET-MAD choosing the steps, 15 runs (112 to 125 atoms): 25 to 205 s each on 16 vCPUs (AMD EPYC, AMD EPYC 9755, Intel Xeon).", "r²SCAN+rVV10 single point in our DFT code, with a search for lower electronic states, 18 runs (112 to 125 atoms): 40 to 387 s each on 16 vCPUs (AMD EPYC, Intel Xeon).", "r²SCAN+rVV10 relaxation of a molecule in our DFT code, with the learned potential PET-MAD choosing the steps, 3 runs (2 to 10 atoms): 17 to 43 s each on 8 vCPUs (AMD EPYC, Intel Xeon).", "r²SCAN+rVV10 single point of a molecule in our DFT code, with a search for lower electronic states, 3 runs (2 to 10 atoms): 24 to 48 s each on 8 vCPUs (AMD EPYC, Intel Xeon).", "search for the step's paths with the learned potential PET-MAD and D3(BJ) (125 atoms): 4,963 s on 16 vCPUs (Intel Xeon).", "searches for saddles and their ends with a learned potential, and not DFT, 3 runs (125 atoms): 21 to 391 s each on one shared H100.", "turning groups about their bonds, with no energies: 3 s on 4 vCPUs (AMD EPYC).", "r²SCAN+rVV10 search for saddles and their ends in our DFT code, with the learned potential PET-MAD choosing the steps (125 atoms): 6,271 s on 16 vCPUs (AMD EPYC 9755).", "rev-vdW-DF2 single point in our DFT code, with a search for lower electronic states, 2 runs (115 to 123 atoms): 50 to 59 s each on 16 vCPUs (AMD EPYC, Intel Xeon).", "RPBE single point in our DFT code, with a search for lower electronic states, 2 runs (115 to 123 atoms): 36 to 58 s each on 16 vCPUs (AMD EPYC, Intel Xeon).", "HSE06-D3(BJ) single point in our DFT code, with a search for lower electronic states (123 atoms): 318 s on 16 vCPUs (Intel Xeon).", "ωB97M-V single point in our DFT code, with a search for lower electronic states (123 atoms): 541 s on 16 vCPUs (AMD EPYC).", "rev-vdW-DF2 single point of a molecule in our DFT code, with a search for lower electronic states, 2 runs (2 to 10 atoms): 34 to 45 s each on 8 vCPUs (AMD EPYC 9755, Intel Xeon).", "RPBE single point of a molecule in our DFT code, with a search for lower electronic states, 2 runs (2 to 10 atoms): 14 to 20 s each on 8 vCPUs (AMD EPYC 9755, Intel Xeon).", "HSE06-D3(BJ) single point of a molecule in our DFT code, with a search for lower electronic states, 2 runs (2 to 10 atoms): 42 to 52 s each on 8 vCPUs (AMD EPYC 9755, Intel Xeon).", "ωB97M-V single point of a molecule in our DFT code, with a search for lower electronic states, 2 runs (2 to 10 atoms): 97 to 103 s each on 8 vCPUs (AMD EPYC 9755, Intel Xeon).", "HSE06-D3(BJ) single point in our DFT code, with a search for lower electronic states (115 atoms): 14 s on one H200.", "ωB97M-V single point in our DFT code, with a search for lower electronic states (115 atoms): 35 s on one H200.", "rev-vdW-DF2 single points on 4 structures in our DFT code, with a search for lower electronic states (125 atoms): 282 s on 16 vCPUs (AMD EPYC).", "RPBE single points on 4 structures in our DFT code, with a search for lower electronic states (125 atoms): 184 s on 16 vCPUs (AMD EPYC).", "HSE06-D3(BJ) single points on 4 structures in our DFT code, with a search for lower electronic states (125 atoms): 1,095 s on 16 vCPUs (AMD EPYC).", "a run of our DFT code that needed more memory (125 atoms): 1,924 s on 16 vCPUs (AMD EPYC).", "ωB97M-V single points on 4 structures in our DFT code, with a search for lower electronic states (125 atoms): 4,903 s on 32 vCPUs (AMD EPYC 9755).", "r²SCAN+rVV10 force constants by finite differences in our DFT code, 5 runs (115 to 125 atoms): 361 to 1,590 s each on 16 vCPUs (AMD EPYC, Intel Xeon).", "r²SCAN+rVV10 force constants by finite differences in our DFT code, 2 runs (2 to 10 atoms): 71 to 447 s each on 8 vCPUs (AMD EPYC 9755, Intel Xeon)."]}